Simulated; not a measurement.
{"formula": "Bi", "space_group": "Pm-3m", "property": "Bader charges", "method": {"name": "r²SCAN+rVV10, with Bader's analysis of the density", "program": "our DFT code", "known_error": "In our tests on over 100 crystals, our DFT code's and VASP's mean charges of an element differed by 0.01 e in the median, and by about 0.3 e at most, in perchlorates, where our DFT code's match a calculation with all the electrons."}, "notes": ["A Bader charge is not an oxidation state: in a salt it's usually smaller, and in an alloy it also counts how the atoms share the space.", "Our own script averages the atoms' charges, and gives any maximum of the density on a bond between two like atoms of a non-metal or metalloid to those atoms.", "Electrons between the atoms, as in an electride, count as an atom's unless the density has a maximum there.", "The values leave out spin–orbit coupling.", "The remaining notes are on the crystal's structure and ground state.", "A measured crystal that otherwise matches it is reported with a distortion to a lower symmetry, which the calculated one lacks."], "values": {"mean_charges_e": {"Bi": 0.0}, "mean_basin_volumes_Å3": {"Bi": 33.8}}, "structure": {"cell": {"a": 3.233}, "sites": [["Bi", "1a", 0, 0, 0]], "relaxed_in": "r²SCAN+rVV10", "starting_structure": "a calculated one from the Open Quantum Materials Database"}, "ground_state": {"method": "r²SCAN+rVV10", "program": "our DFT code", "energy_above_hull_meV_per_atom": 53, "magnetic_order": "none"}, "notes_on_the_results": {"notes": ["The remaining notes are on the crystal's structure and ground state.", "The crystal's relaxation began in space group R-3m with 1 atom in the primitive cell, and ended within 0.03 Å of the higher symmetry of space group Pm-3m.", "The crystal lies 53 meV per atom above another structure of this formula, a measured one (COD 9009658) in space group R-3m."]}, "run_times": {"this_property": ["Our DFT code, r²SCAN+rVV10 single point with Bader charges (1 atom, 6,912 k-points): 8 s on 4 vCPUs (AMD EPYC)."]}}